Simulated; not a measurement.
{"formula": "CdSnGeAsP", "space_group": "P1", "property": "surface energy and work function", "of": {"face": "(0 1 0)", "terminations": ["Ge, with SnP at 1.36 Å beneath it as cut", "Cd, with As at 0.61 Å beneath it as cut"]}, "method": {"name": "r²SCAN on a slab", "program": "dft", "known_error": "In our r²SCAN tests, work functions were 0.2 eV too low on average and up to 0.7 (37 faces of 16 crystals), and five elements' mean surface energies within 21% of measurement; compounds' are untested."}, "notes": ["The surface stress is rough: in our test on one face of a metal, it went from 0.8 to 1.9 N/m with the mesh and the thickness.", "The cut breaks 3.9 Cd–Ge (2.71 Å), 3.9 Cd–Sn (2.85 Å) and 3.9 Ge–As (2.48 Å) bonds per nm², for the two new faces together.", "The slab's two sides differ, so its energy and stress are their means, and any pair of numbers is in the order of the terminations.", "The slab is bare and stoichiometric. A learned potential (PET-OMat) chose its cut and starting positions, from which r²SCAN relaxed it, with its middle held. A reconstruction may have been missed, and no other thickness was tried.", "The values leave out spin–orbit coupling."], "caution": "Some of these results are doubtful; see the notes after them.", "values": {"mean_surface_energy_J_per_m2": 0.68, "work_function_eV": [4.42, 4.11], "mean_tensile_surface_stress_averaged_over_directions_N_per_m": -0.1, "outer_atoms_move_out_from_slab_middle_A": [{"Ge": -0.76}, {"Cd": -0.69}]}, "structure": {"cell": {"a": 3.906, "b": 5.083, "c": 6.59, "alpha": 112.63, "beta": 90.16, "gamma": 91.12}, "sites": [["Cd", "1a", 0, 0, 0], ["Sn", "1a", 0.7587, 0.5155, 0.3243], ["Ge", "1a", 0.255, 0.2262, 0.7184], ["As", "1a", 0.2666, 0.8696, 0.3354], ["P", "1a", 0.7656, 0.5148, 0.7161]], "relaxed_in": "r²SCAN", "starting_structure": "a calculated one from the Alexandria database", "slab": {"atoms": 15, "thickness_A": 14.1, "surface_cell": {"a": 3.91, "b": 6.59, "gamma": 89.8}}}, "ground_state": {"method": "r²SCAN", "program": "dft", "energy_above_hull_meV_per_atom": 99, "magnetic_order": "none"}, "notes_on_the_results": {"notes": ["Relaxing moves Ge atoms by up to 1.1 Å, so the values are of a face that has rearranged, and may no longer end as it was cut.", "The remaining notes are on the crystal's structure and ground state.", "The ground state's bands, in r²SCAN, touch or overlap only slightly, and that functional can close a real gap."]}, "run_times": {"this_property": ["The learned potential PET-OMat, first guess at the structure, which DFT may not use (5 atoms): 9 s on 4 vCPUs (Intel Xeon).", "The learned potential PET-OMat, screening and relaxations of candidate slabs, 3 runs (at most 112 atoms): from 65 s (1 face) to 2.3 min (12 faces) on 16 vCPUs (AMD EPYC), summing to 4.5 min.", "r²SCAN relaxation in a fixed cell, 2 runs (40 k-points, cell with vacuum): 66 s (25 atoms, 6 steps) and 1.9 min (30 atoms, 8 steps) on 16 vCPUs (AMD EPYC).", "r²SCAN single point, 2 runs: 2.0 min (10 atoms, 924 k-points) and 4.9 min (25 atoms, 84 k-points, cell with vacuum) on 4 vCPUs.", "r²SCAN single point (5 atoms, 1,764 k-points): 49 s on 16 vCPUs (Intel Xeon).", "r²SCAN single point (30 atoms, 84 k-points, cell with vacuum): 6 s on one H100 GPU.", "r²SCAN relaxation in a fixed cell, 2 runs (cell with vacuum, 7 steps): 51 s (15 atoms, 60 k-points) and 91 s (30 atoms, 30 k-points) on 16 vCPUs (AMD EPYC).", "r²SCAN single point, 4 runs: from 32 s (5 atoms, 1,764 k-points) to 77 s (30 atoms, 63 k-points, cell with vacuum) on 16 vCPUs (AMD EPYC), summing to 3.2 min.", "Together these used 4.2 vCPU-hours and 6 s of an H100.", "These runs were for 4 cuts of its faces together."]}}